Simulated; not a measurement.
{"formula": "K3Na3CrBr8", "space_group": "C2/m", "property": "Bader charges", "method": {"name": "r²SCAN+U+rVV10 (U = 1 eV on Cr), with Bader's analysis of the density", "program": "our DFT code", "known_error": "In our tests on over 100 crystals, our DFT code's and VASP's mean charges of an element differed by 0.01 e in the median, and by about 0.3 e at most, in perchlorates, where our DFT code's match a calculation with all the electrons."}, "notes": ["Sites are numbered by element in the order of the structure's list, and are given only where an element's atoms differ by 0.05 e or more.", "A Bader charge is not an oxidation state: in a salt it's usually smaller, and in an alloy it also counts how the atoms share the space.", "Our own script averages the atoms' charges, and gives any maximum of the density on a bond between two like atoms of a non-metal or metalloid to those atoms.", "The remaining notes are on the crystal's structure and ground state.", "In our tests on five chlorides and bromides, the gap in r²SCAN with a U was up to 1.5 eV too narrow.", "r²SCAN+U+rVV10 can choose the wrong magnetic order, or give one to a crystal that really has none.", "With a U, an order of the d orbitals can distort a crystal far more than it really does."], "caution": "The crystal's structure or ground state is in some doubt; see the notes after the results.", "values": {"mean_charges_e": {"K": 0.83, "Na": 0.88, "Cr": 1.29, "Br": -0.8}, "charges_of_unlike_sites_e": {"Br1": -0.83, "Br2": -0.85, "Br3": -0.76}, "mean_basin_volumes_Å3": {"K": 21.4, "Na": 9.7, "Cr": 13.2, "Br": 42.0}}, "structure": {"cell": {"a": 14.835, "b": 8.435, "c": 8.913, "beta": 123.75}, "sites": [["K", "2a", 0, 0, 0], ["K", "4e", 0.25, 0.25, 0], ["Na", "2d", 0, 0.5, 0.5], ["Na", "4f", 0.25, 0.25, 0.5], ["Cr", "2c", 0, 0, 0.5], ["Br", "4i", 0.2454, 0, 0.7253], ["Br", "4i", 0.2599, 0, 0.2785], ["Br", "8j", 0.0077, 0.2202, 0.3034]], "relaxed_in": "r²SCAN+U+rVV10 (U = 1 eV on Cr)", "starting_structure": "a calculated one from the Alexandria database"}, "ground_state": {"method": "r²SCAN+U+rVV10", "program": "our DFT code", "energy_above_hull_meV_per_atom": 29, "magnetic_order": "ferromagnetic", "kind_of_order_is_decided_in_this_method": false}, "notes_on_the_results": {"notes": ["The basins leave out 4% of the cell, where the density is under 0.001 electrons per bohr³.", "The remaining notes are on the crystal's structure and ground state.", "The crystal's relaxation began in space group R-3m with 15 atoms in the primitive cell, and didn't keep that symmetry.", "The magnetic order is undecided, since the lowest states are too close to rank with confidence. The spins lie 8.4 Å or more apart and hardly couple, so they would be paramagnetic at all but the lowest temperatures.", "The gap depends on the order: in r²SCAN+U+rVV10 and on the same k-points, another state, with opposed spins and no net moment, has a gap that is 0.05 eV wider."]}, "run_times": {"this_property": ["Our DFT code, r²SCAN+U+rVV10 single point with Bader charges (15 atoms, 100 k-points, spin-polarised): 32 s on 16 vCPUs (AMD EPYC)."]}}